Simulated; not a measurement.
{"material": "TiP on Ge(001)", "family": "metallic compounds on silicon and germanium", "design": {"semiconductor": "Ge", "face": "(001)", "contact": "TiP"}, "name": "TiP on Ge(001)", "semiconductor": "Ge", "semiconductor_face": "(001)", "contact": "TiP", "contact_structure": "relaxed from COD 9008969", "contact_space_group": "P6_3/mmc", "spin": "none, so any magnetic order is left out", "terminating_element": null, "segregated_element": null, "method": "Periodic cells of alternating semiconductor and contact, each with two interfaces and its own orientation of the contact, which takes the strain. The learned potential PET-MAD chose each cell's endings and arrangement. Our DFT code then relaxed all but the semiconductor's middle in r²SCAN (PAW, 480 eV). A barrier joins r²SCAN's Fermi level to the bulk's HSE06 band edges through the electrostatic potential in that middle, with spin–orbit coupling in the valence edge. It and the interface energy are means of the cell's two interfaces. The interface energy is against the bulk semiconductor and the strained contact, whose strain energy is the learned potential's, at the chemical potentials given, which are in the middle of any range that is left free, and against the pure element for any added atoms. That with no reservoir has each cell at the potentials that favour it least, of those that the two crystals allow. A relaxation has settled once its forces are under 0.12 eV/Å and the next step promises under 0.03 eV, or once they are under 0.35 eV/Å and two steps have gained under 0.03 eV.", "check_against_measurements": {"summary": "This method failed its comparison with measurements on such contacts. Against published barriers of 12 compound contacts on Si and Ge, half of them sputtered nitrides and most with one reading, it was 0.30 eV off (root mean square). The difference between two contacts was 0.36 eV off, which is worse than the 0.26 eV of predicting none, and had the right sign in only 7 of 18 pairs that differ by 0.2 eV or more. Three of the nitrides, including the worst miss, had an amorphous layer at the interface, which the calculation lacks, but it fails without them too. SiGe and interface energies are unchecked. So these values are this method's, and aren't known to be a real contact's.", "properties": {}}, "known_limit": "In the comparison with measurements, six of the seven contacts on Ge whose electron barriers were calculated under 0.35 eV measure 0.49 to 0.60 eV. So a low calculated electron barrier on Ge, or a high one for holes, is probably not a real contact's.", "notes": ["every interface is clean and at 0 K; the search lets the outer 3 to 4 Å of each crystal mix, which for a reactive metal can take up most or all of the contact, as that may be only 11 Å thick", "the search is short and can miss the lowest arrangement, and the barriers have no image lowering or band bending", "the k-mesh is shifted to leave out the zone's centre, so states at a band's very edge aren't sampled; a negative barrier means that the Fermi level lies in the band, and its size is rough", "VASP supplied the band edges' small steps from the k-mesh to the true extrema, and the spin–orbit shift"], "caution": "Some of these results are doubtful; see the notes after them.", "electron_barrier_eV": 0.43, "hole_barrier_eV": 0.22, "hse06_band_gap_eV": 0.65, "interface_energy_J_per_m2": 1.79, "interface_energy_with_no_reservoir_J_per_m2": 3.1, "values_are": "means over the cells", "cells_without_a_result": 0, "barrier_standard_error_eV": 0.23, "barrier_standard_error_is": "from the difference between a cell's two interfaces", "chemical_potentials_against_the_elements_eV": {"Ge": 0.0, "Ti": -1.32, "P": -1.32}, "cells": [{"contact_face": "(0001)", "contact_strains_percent": [-2.6, -6.3], "area_angstrom2": 48.3, "formula": "Ge43P35Ti41", "electron_barrier_eV": 0.43, "hole_barrier_eV": 0.22, "interface_energy_J_per_m2": 1.79, "rough_electron_barriers_at_the_semiconductors_upper_and_lower_faces_from_the_field_in_its_middle_eV": [0.67, 0.2], "depth_of_the_deepest_atom_whose_bonding_differs_from_the_bulks_angstrom": 5.7, "k_mesh": [6, 4, 1], "largest_force_eV_per_angstrom": 0.082, "relaxation_settled": true, "thickest_mixed_layer_angstrom": 1.9, "contact_atoms": 76, "contact_atoms_over_3.6_angstrom_from_the_semiconductors": 63, "structure_from_the_learned_potential": {"lattice_angstrom": [[4.013, 4.013, 0.0], [-8.027, 4.013, 0.0], [-4.777, 0.818, 43.141]], "species": ["Ti", "Ti", "Ti", "Ti", "Ti", "P", "P", "P", "P", "P", "Ti", "Ti", "Ti", "Ti", "Ti", "Ge", "Ge", "Ge", "Ge", "Ge", "Ge", "Ti", "Ge", "Ge", "Ge", "Ge", "Ge", "Ge", "Ge", "Ge", "Ge", "Ge", "Ge", "Ge", "Ge", "Ge", "Ge", "Ge", "Ge", "Ge", "Ge", "Ge", "Ge", "Ge", "Ge", "Ge", "Ge", "Ge", "Ge", "Ge", "Ge", "Ge", "Ge", "Ge", "Ge", "Ge", "Ge", "Ge", "Ge", "Ti", "Ti", "Ti", "Ti", "Ti", "P", "P", "P", "P", "P", "Ti", "Ti", "Ti", "Ti", "Ti", "P", "P", "P", "P", "P", "Ti", "Ti", "Ti", "Ti", "Ti", "P", "P", "P", "P", "P", "Ti", "Ti", "Ti", "Ti", "Ti", "P", "P", "P", "P", "P", "Ti", "Ti", "Ti", "Ti", "Ti", "P", "P", "P", "P", "P", "Ti", "Ti", "Ti", "Ti", "Ti", "P", "P", "P", "P", "P"], "cartesian_positions_angstrom": [[-0.18, 1.756, -13.95], [-2.61, 4.14, -13.927], [-5.789, 3.295, -13.926], [0.618, 4.945, -13.925], [-4.997, 6.54, -13.925], [2.508, 4.432, -12.494], [-0.775, 3.619, -12.47], [-3.919, 2.758, -12.435], [-6.362, 5.145, -12.507], [-3.145, 5.984, -12.443], [1.128, 3.047, -11.227], [-4.52, 4.604, -11.108], [-1.3, 5.48, -10.982], [-2.044, 2.24, -10.977], [-7.735, 3.806, -11.063], [-5.385, 6.176, -9.258], [0.693, 4.8, -9.299], [0.015, 1.948, -9.234], [-2.225, 4.132, -8.935], [-5.911, 3.478, -8.923], [-4.252, 7.692, -7.63], [-1.758, 1.916, -7.469], [-4.079, 3.921, -7.231], [-0.083, 4.069, -7.033], [-4.016, 5.984, -5.779], [0.052, 1.891, -5.684], [-0.009, 6.058, -5.64], [-2.007, 2.007, -4.257], [-2.007, 6.02, -4.257], [-6.02, 6.02, -4.257], [-2.007, 4.013, -2.838], [-6.02, 4.013, -2.838], [2.007, 4.013, -2.838], [0.0, 0.0, -1.419], [0.0, 4.013, -1.419], [-4.013, 4.013, -1.419], [0.0, 2.007, 0.0], [0.0, 6.02, 0.0], [-4.013, 6.02, 0.0], [-2.007, 6.02, 1.419], [2.007, 2.007, 1.419], [-2.007, 2.007, 1.419], [-6.02, 4.013, 2.838], [2.007, 4.013, 2.838], [-2.007, 4.013, 2.838], [0.0, 4.013, 4.257], [-4.013, 4.013, 4.257], [-8.027, 4.013, 4.257], [0.059, 6.011, 5.628], [-4.096, 6.036, 5.756], [-0.01, 1.994, 5.698], [-1.93, 5.798, 7.021], [-2.019, 1.909, 7.166], [1.866, 2.059, 7.419], [-1.734, 3.864, 8.64], [1.284, 4.125, 8.753], [-4.112, 5.594, 9.015], [-5.22, 3.035, 8.989], [0.552, 0.573, 8.983], [-1.23, 1.395, 10.774], [1.949, 2.228, 10.818], [-0.44, 4.715, 10.785], [-3.628, 3.883, 10.858], [-2.903, 7.044, 10.956], [0.084, 2.812, 12.168], [-3.079, 1.999, 12.201], [3.265, 3.609, 12.26], [-5.508, 4.416, 12.261], [-2.273, 5.197, 12.279], [0.638, 0.963, 13.685], [1.423, 4.156, 13.687], [-1.739, 3.332, 13.693], [-4.935, 2.55, 13.698], [-4.159, 5.764, 13.713], [-3.601, 3.901, 15.312], [-0.404, 4.7, 15.313], [1.996, 2.297, 15.307], [-2.804, 7.122, 15.305], [-1.211, 1.482, 15.307], [-4.962, 2.55, 16.938], [-1.752, 3.346, 16.942], [0.65, 0.945, 16.938], [-4.161, 5.764, 16.934], [1.453, 4.152, 16.941], [-5.515, 4.407, 18.378], [-2.305, 5.208, 18.379], [0.103, 2.799, 18.386], [3.313, 3.602, 18.382], [-3.108, 1.996, 18.384], [-3.659, 3.856, 19.824], [-0.45, 4.658, 19.826], [1.961, 2.248, 19.826], [-2.855, 7.066, 19.824], [-1.252, 1.446, 19.827], [-5.01, 2.503, 21.453], [-1.801, 3.305, 21.454], [0.608, 0.895, 21.453], [-4.206, 5.712, 21.453], [1.41, 4.106, 21.453], [-3.657, 3.854, 23.083], [-0.447, 4.658, 23.081], [1.961, 2.247, 23.08], [-2.854, 7.064, 23.081], [-1.251, 1.446, 23.08], [-5.514, 4.403, 24.526], [-2.301, 5.207, 24.526], [0.105, 2.798, 24.522], [3.314, 3.601, 24.522], [-3.105, 1.995, 24.528], [-4.959, 2.548, 25.971], [-1.746, 3.349, 25.968], [0.653, 0.941, 25.965], [-4.158, 5.759, 25.964], [1.46, 4.146, 25.968], [-3.598, 3.907, 27.591], [-0.394, 4.696, 27.603], [2.009, 2.282, 27.593], [-2.812, 7.114, 27.594], [-1.209, 1.486, 27.599]]}, "structure_relaxed_in_r2scan": {"lattice_angstrom": [[4.013, 4.013, 0.0], [-8.027, 4.013, 0.0], [-4.768, 0.823, 42.998]], "species": ["Ti", "Ti", "Ti", "Ti", "Ti", "P", "P", "P", "P", "P", "Ti", "Ti", "Ti", "Ti", "Ti", "Ge", "Ge", "Ge", "Ge", "Ge", "Ge", "Ti", "Ge", "Ge", "Ge", "Ge", "Ge", "Ge", "Ge", "Ge", "Ge", "Ge", "Ge", "Ge", "Ge", "Ge", "Ge", "Ge", "Ge", "Ge", "Ge", "Ge", "Ge", "Ge", "Ge", "Ge", "Ge", "Ge", "Ge", "Ge", "Ge", "Ge", "Ge", "Ge", "Ge", "Ge", "Ge", "Ge", "Ge", "Ti", "Ti", "Ti", "Ti", "Ti", "P", "P", "P", "P", "P", "Ti", "Ti", "Ti", "Ti", "Ti", "P", "P", "P", "P", "P", "Ti", "Ti", "Ti", "Ti", "Ti", "P", "P", "P", "P", "P", "Ti", "Ti", "Ti", "Ti", "Ti", "P", "P", "P", "P", "P", "Ti", "Ti", "Ti", "Ti", "Ti", "P", "P", "P", "P", "P", "Ti", "Ti", "Ti", "Ti", "Ti", "P", "P", "P", "P", "P"], "cartesian_positions_angstrom": [[-0.201, 1.746, -13.928], [-2.621, 4.138, -13.905], [-5.804, 3.29, -13.907], [0.618, 4.939, -13.915], [-5.016, 6.521, -13.91], [2.494, 4.422, -12.475], [-0.784, 3.62, -12.451], [-3.927, 2.742, -12.42], [-6.394, 5.138, -12.49], [-3.158, 5.974, -12.42], [1.113, 3.048, -11.21], [-4.56, 4.592, -11.134], [-1.312, 5.492, -10.967], [-2.043, 2.227, -10.983], [-7.76, 3.78, -11.048], [-5.381, 6.118, -9.256], [0.657, 4.823, -9.285], [0.012, 1.986, -9.202], [-2.156, 4.082, -8.865], [-5.886, 3.486, -8.899], [-4.313, 7.686, -7.635], [-1.786, 1.866, -7.417], [-4.081, 3.931, -7.207], [-0.073, 4.03, -7.013], [-4.01, 5.986, -5.782], [0.049, 1.89, -5.661], [-0.025, 6.045, -5.639], [-2.007, 2.007, -4.257], [-2.007, 6.02, -4.257], [-6.02, 6.02, -4.257], [-2.007, 4.013, -2.838], [-6.02, 4.013, -2.838], [2.007, 4.013, -2.838], [0.0, 0.0, -1.419], [0.0, 4.013, -1.419], [-4.013, 4.013, -1.419], [0.0, 2.007, 0.0], [0.0, 6.02, 0.0], [-4.013, 6.02, 0.0], [-2.007, 6.02, 1.419], [2.007, 2.007, 1.419], [-2.007, 2.007, 1.419], [-6.02, 4.013, 2.838], [2.007, 4.013, 2.838], [-2.007, 4.013, 2.838], [0.0, 4.013, 4.257], [-4.013, 4.013, 4.257], [-8.027, 4.013, 4.257], [0.017, 6.014, 5.627], [-4.091, 6.053, 5.743], [-0.024, 1.991, 5.72], [-1.963, 5.809, 7.059], [-2.057, 1.931, 7.158], [1.889, 2.092, 7.419], [-1.722, 3.87, 8.662], [1.298, 4.17, 8.768], [-4.051, 5.552, 9.005], [-5.239, 3.069, 9.023], [0.544, 0.589, 9.026], [-1.205, 1.352, 10.843], [1.953, 2.196, 10.863], [-0.416, 4.68, 10.831], [-3.633, 3.886, 10.933], [-2.892, 7.033, 11.029], [0.099, 2.791, 12.213], [-3.071, 1.985, 12.242], [3.271, 3.581, 12.307], [-5.506, 4.409, 12.325], [-2.258, 5.184, 12.323], [0.638, 0.938, 13.74], [1.431, 4.134, 13.735], [-1.733, 3.323, 13.739], [-4.935, 2.544, 13.752], [-4.147, 5.748, 13.769], [-3.597, 3.889, 15.342], [-0.399, 4.69, 15.344], [1.999, 2.283, 15.345], [-2.8, 7.108, 15.343], [-1.21, 1.475, 15.34], [-4.963, 2.543, 16.973], [-1.748, 3.341, 16.973], [0.654, 0.934, 16.97], [-4.16, 5.754, 16.968], [1.458, 4.141, 16.972], [-5.512, 4.401, 18.389], [-2.301, 5.202, 18.388], [0.106, 2.793, 18.393], [3.316, 3.596, 18.391], [-3.104, 1.991, 18.389], [-3.652, 3.852, 19.815], [-0.443, 4.655, 19.816], [1.964, 2.245, 19.816], [-2.85, 7.06, 19.814], [-1.246, 1.444, 19.816], [-5.006, 2.5, 21.428], [-1.797, 3.302, 21.428], [0.612, 0.893, 21.428], [-4.204, 5.71, 21.427], [1.415, 4.106, 21.428], [-3.654, 3.851, 23.04], [-0.443, 4.655, 23.039], [1.964, 2.246, 23.038], [-2.852, 7.063, 23.039], [-1.246, 1.443, 23.038], [-5.513, 4.402, 24.462], [-2.302, 5.203, 24.462], [0.106, 2.796, 24.459], [3.315, 3.598, 24.459], [-3.105, 1.992, 24.463], [-4.962, 2.543, 25.877], [-1.75, 3.343, 25.878], [0.65, 0.939, 25.872], [-4.161, 5.755, 25.874], [1.456, 4.143, 25.876], [-3.605, 3.899, 27.49], [-0.399, 4.695, 27.503], [2.008, 2.283, 27.501], [-2.812, 7.114, 27.495], [-1.21, 1.477, 27.501]]}}], "notes_on_the_results": {"notes": ["at electron barriers under 0.28 eV the Fermi level is inside r²SCAN's own conduction band, whose electrons may hold the barrier up", "at hole barriers under 0.02 eV the Fermi level is inside r²SCAN's own valence band, whose holes may hold the barrier up", "in its cell the two crystals have mixed, so the interface isn't abrupt: the barrier there is that of the mixed layer found, and not of the contact's own crystal and face, and the interface energy includes the heat of that reaction, as far as this thin cell and short search let it go", "the search could add or remove atoms at the chemical potentials given, as if from a reservoir, and the interface energy includes what that gained; had the two crystals been their only source, with pure elements left over, the same cells would give 3.10 J/m², or less if those elements reacted in turn"]}, "run_times": ["structure search with the learned potential PET-MAD (119 atoms): 573 s on 16 vCPUs (AMD EPYC).", "r²SCAN relaxation in our DFT code (119 atoms): 133 s on 16 vCPUs (AMD EPYC).", "r²SCAN single point in our DFT code (119 atoms): 513 s on 16 vCPUs (AMD EPYC)."]}